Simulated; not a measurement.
{"formula": "La2Si", "space_group": "P-62m", "property": "orbital make-up of the electronic states", "method": {"name": "r²SCAN, with Löwdin's projections of the states", "program": "our DFT code", "known_error": "In our tests on 61 crystals, our DFT code and VASP agreed within 0.05 eV on a centre and 1 point on a share nine times in ten, but another choice of orbitals often changes a share by 10 to 60% of itself, and typically moves a centre by 0.1 eV, or by 0.3 for an early metal's d and 0.7 for a metal's p."}, "notes": ["Our DFT code projects the states on free atoms' orbitals, made orthogonal by Löwdin's method, and our own script averages over energy, so counts and shares are approximate."], "caution": "The crystal's structure or ground state is in some doubt; see the notes after the results.", "values": {"filled_shells": null, "shares_at_the_fermi_level_percent": null}, "structure": {"cell": {"a": 8.306, "c": 4.434}, "sites": [["La", "3f", 0.4172, 0, 0], ["La", "3g", 0.7374, 0, 0.5], ["Si", "1a", 0, 0, 0], ["Si", "2d", "1/3", "2/3", 0.5]], "relaxed_in": "r²SCAN", "starting_structure": "a calculated one from the Alexandria database"}, "ground_state": {"method": "r²SCAN", "program": "our DFT code", "energy_above_hull_meV_per_atom": 6, "magnetic_order": "antiferromagnetic"}, "notes_on_the_results": {"notes": ["A run for this analysis departs from the ground state's: a moment differs by 0.27 μB. So one of the two isn't converged, or they are in different states. For that reason its figures, which follow, don't count as the crystal's values. Filled states per atom, of the shells that this analysis covers, with their centre, and in brackets their mean energies around the 10% and the 90% mark: La 5d, 2.2 electrons at −1.49 eV (−4.95 to −0.21); La 4f, 0.1 electrons at −1.12 eV (−3.37 to −0.15); Si 3p, 2.9 electrons at −1.85 eV (−2.70 to −0.98). Energies are from the Fermi level, and states are counted down to −12 eV, or −17 for La 5d and Si 3p. A shell may have gaps between its marks, and a little weight in a distant band can pull either one far out. The d shell of La is wide enough to take in part of its neighbours' states, so its count can be too high. The f shell of La is empty in the free atom, so what is counted in it is mixed in from other states, and depends much on the projection.", "A run for this analysis departs from the ground state's: a moment differs by 0.27 μB. So one of the two isn't converged, or they are in different states. For that reason its figures, which follow, don't count as the crystal's values. States at the Fermi level, per eV and per atom of each element: La 5d 0.929, La 4f 0.094 and Si 3p 0.223. So the states there are 74% La 5d, 7% La 4f, 9% Si 3p and 10% in other orbitals. The d shell of La is wide enough to take in part of its neighbours' states, so its share can be too high. The f shell of La is empty in the free atom, so its share depends much on the projection. All the states, of both spins, per eV and atom: 0.838 at the Fermi level. Below it they average 1.024 over 0.3 eV and 0.758 over 1.5 eV, and above it 1.238 and 1.191. Within 1.5 eV of the Fermi level, and averaged over about 0.1 eV, that density is highest (1.71) at +1.25 eV. It is lowest (0.084) at −0.80 eV.", "The remaining notes are on the crystal's structure and ground state.", "DFT often gives a metal weak moments that the real one lacks, so this one's may not be real.", "In its magnetic order, a distortion shifts atoms by up to 0.02 Å, which is averaged out in the structure that is given."]}, "run_times": {"this_property": ["Our DFT code, r²SCAN single point with density of states, 3 runs (18 atoms, 600-point k-mesh for the density of states, spin-polarised): from 20 min to 35 min (both of those: 336 k-points) on 16 vCPUs (AMD EPYC), summing to 74 min."]}}